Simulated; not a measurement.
{"formula": "Ba3SrS4", "space_group": "Cmmm", "property": "lattice thermal conductivity", "of": {"temperature_K": 600}, "method": {"name": "the phonons' Boltzmann equation with three-phonon, four-phonon and isotope scattering, and wave-like tunnelling between branches, on forces from r²SCAN+rVV10", "program": "The DFT code, phono3py 4.13 and FourPhonon 1.3, with our own scripts for the force constants", "known_error": "In our test of r²SCAN near 300 K on 7 crystals with such strongly damped phonons, it was typically a factor of 1.4 from the measured value, and mostly too low."}, "notes": ["Ba and Sr are ordered here on sites with like surroundings, over which a real sample may mix them at random. The conductivity is the ordered model's. Scattering by disorder is left out, so the disordered alloy's may be several times lower, above all where it mixes unlike masses.", "The conductivity is a mean over directions, for the perfect lattice as it is at 0 K, whether or not that survives to this temperature.", "The force constants were fitted to the forces in 140 randomly displaced supercells, with Born charges found by perturbation theory with r²SCAN.", "The strongest bonds set the cubic forces' share, which says little of a loosely held atom.", "The carriers' medians are weighted by the heat that each mode carries, and that of the free path needn't be the product of the other two. These medians follow whichever modes still carry the heat, so more scattering can raise them.", "Branches are counted from the lowest at each wavevector.", "The phonons' mesh has 1,530 wavevectors, and a listed mode's share of the heat is that of all its equivalent wavevectors together. The modes nearest Γ also stand for the longer waves that the mesh misses, so their shares, and those of the lowest frequencies, depend on the mesh.", "Tunnelling between branches is in the conductivity, and is left out of the shares of the heat and of the medians.", "An element's sites are numbered in the order in which the structure lists them.", "Wavevectors q are in the reciprocal axes of the conventional cell. After ≡ comes the shortest equivalent one.", "The remaining notes are on the crystal's structure and ground state.", "The gap in r²SCAN+rVV10 is typically 20 to 30% too narrow, by our tests."], "caution": "Some of these results are doubtful; see the notes after them.", "values": {"conductivity_W_per_m_K": 2.6, "conductivity_by_axis_W_per_m_K": {"a": 2.6, "b": 2.3, "c": 2.8}, "isotopically_pure_conductivity_W_per_m_K": 2.6, "conductivity_in_100_nm_grains_W_per_m_K": 1.6, "conductivity_by_axis_within_one_100_nm_grain_W_per_m_K": {"a": 1.6, "b": 1.5, "c": 1.7}, "frequency_below_which_heat_is_carried_in_100_nm_grains_cm-1": {"50%": 53, "90%": 118}, "percent_of_heat_by_the_lowest_three_branches_in_100_nm_grains": 69, "lattice_thermal_diffusivity_mm2_per_s": 2.0, "isochoric_heat_capacity_MJ_per_m3_K": 1.31, "heat_carriers": {"median_free_path_nm": 46, "median_speed_km_per_s": 2.1, "median_lifetime_ps": 16, "percent_of_heat_capacity_that_carries_half_the_heat": 0.64}, "frequency_below_which_heat_is_carried_cm-1": {"50%": 36, "90%": 96}, "percent_of_heat_by_frequency_cm-1": {"0 to 20": 30, "20 to 40": 25, "40 to 60": 19, "60 to 80": 11, "80 to 100": 5, "100 to 120": 3, "120 to 140": 3, "over 140": 3}, "percent_of_heat_by_branch": {"1": 45, "2": 21, "3": 16, "4": 2, "5": 2, "6": 1, "7 to 24": 14}, "modes_that_carry_the_most_heat": [{"branch": 1, "at": "q = (1/9, 1/5, 1/17)", "equivalent_wavevectors": 8, "frequency_cm-1": 17, "speed_km_per_s": 2.2, "lifetime_ps": 160, "percent_of_heat": 3.7}, {"branch": 1, "at": "q = (0, 0, 1/17)", "equivalent_wavevectors": 2, "frequency_cm-1": 10, "speed_km_per_s": 2.2, "lifetime_ps": 460, "percent_of_heat": 3.2}, {"branch": 1, "at": "q = (1/9, 0, 0)", "equivalent_wavevectors": 2, "frequency_cm-1": 9, "speed_km_per_s": 2.2, "lifetime_ps": 450, "percent_of_heat": 3.0}, {"branch": 1, "at": "q = (1/9, 0, 1/17)", "equivalent_wavevectors": 4, "frequency_cm-1": 13, "speed_km_per_s": 2.1, "lifetime_ps": 250, "percent_of_heat": 2.9}, {"branch": 2, "at": "q = (1/9, 0, 1/17)", "equivalent_wavevectors": 4, "frequency_cm-1": 13, "speed_km_per_s": 2.1, "lifetime_ps": 250, "percent_of_heat": 2.9}, {"branch": 2, "at": "q = (0, 1/5, 0)", "equivalent_wavevectors": 2, "frequency_cm-1": 12, "speed_km_per_s": 2.1, "lifetime_ps": 310, "percent_of_heat": 2.8}, {"branch": 1, "at": "q = (0, 1/5, 0)", "equivalent_wavevectors": 2, "frequency_cm-1": 11, "speed_km_per_s": 2.1, "lifetime_ps": 310, "percent_of_heat": 2.7}, {"branch": 3, "at": "q = (1/9, 0, 0)", "equivalent_wavevectors": 2, "frequency_cm-1": 19, "speed_km_per_s": 4.4, "lifetime_ps": 66, "percent_of_heat": 1.8}], "heat_capacity_weighted_anharmonic_linewidth_percent_of_frequency": 5.5, "that_linewidth_without_four_phonon_scattering_percent": 3.2, "cubic_forces_at_classical_thermal_displacements_percent_of_harmonic": 27, "four_phonon_percent_of_heat_carrying_phonons_scattering": 12, "tunnelling_percent_of_conductivity": 6}, "structure": {"cell": {"a": 8.916, "b": 12.602, "c": 4.456}, "sites": [["Ba", "2a", 0, 0, 0], ["Ba", "4f", 0.25, 0.25, 0.5], ["Sr", "2b", 0.5, 0, 0], ["S", "4h", 0.2591, 0, 0.5], ["S", "4i", 0, 0.255, 0]], "relaxed_in": "r²SCAN+rVV10", "starting_structure": "a calculated one from the Alexandria database"}, "ground_state": {"method": "r²SCAN+rVV10", "program": "dft", "energy_above_hull_meV_per_atom": 15, "magnetic_order": "none"}, "notes_on_the_results": {"notes": ["The conductivity would be 14% higher without four-phonon scattering, and 1% higher in the relaxation-time approximation.", "Our own correction for the longest sound waves, which phono3py's mesh samples poorly, gives 12% of the conductivity.", "The grains' walls are taken to scatter every phonon. The conductivity in grains includes 0.16 W/(m K) of tunnelling, which was calculated again with the walls' scattering added to the modes' widths. The values by axis within one grain include tunnelling.", "Tunnelling isn't calculated again for the mean values without four-phonon scattering and with one isotope of each element, but is held at 0.16 W/(m K).", "By the fitted force constants, the lowest optical mode at Γ is 67 cm⁻¹, moving the atoms mostly along c, with 85% of its kinetic energy on Ba (48% on Ba1 and 36% on Ba2) and 13% on S; and the lowest mode of the waves that double the cell, at the zone-boundary point q = (1, 0, 0) ≡ (0, 1, 0), is 47 cm⁻¹, moving the atoms mostly along a, with 85% of its kinetic energy on Ba (85% on Ba2) and 15% on S (15% on S2). A mode can be low because its atoms are heavy, so these shares needn't show which atom is held most loosely.", "At 600 K its phonons are strongly damped. Heat then also shifts their frequencies, which is left out, and can change the value by a third or more.", "A separate calculation of its harmonic spectrum, by frozen waves, found no imaginary mode at its own wavevectors."]}, "run_times": {"this_property": ["Drawing of randomly displaced supercells: 1 s on 4 vCPUs (AMD EPYC).", "r²SCAN+rVV10 single point, 124 runs: from 5 s (24 atoms, 12 k-points) to 17 s (40 atoms, 12 k-points) on 16 vCPUs (AMD EPYC), summing to 20 min.", "r²SCAN+rVV10 single point, 20 runs (24 atoms): from 14 s to 17 s (both of those: 2×2×2 k-mesh) on 4 vCPUs (AMD EPYC), summing to 5.3 min.", "r²SCAN DFPT permittivity and Born charges with their ground state (8 atoms, 54 k-points, further k-points of its own for the field's response): 13 s on 16 vCPUs (AMD EPYC).", "phono3py and FourPhonon, phonon Boltzmann transport with three-phonon scattering and randomly sampled four-phonon processes, after a fit of force constants to given forces (8 atoms, 1,530 three-phonon q-points): 3.3 min on 16 vCPUs (Intel Xeon).", "Together these used 6.7 vCPU-hours."]}}